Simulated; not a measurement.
{"material": "amorphous Si₂₈Ge₁₉Se₄₀S₁₃", "family": "infrared chalcogenide glasses", "design": {"base": "Se", "second": "Ge", "second_percent": 19, "third": "Si", "third_percent": 28, "fourth": "S", "fourth_percent": 13}, "nominal_atomic_percent": {"Ge": 19.0, "S": 13.0, "Se": 40.0, "Si": 28.0}, "method": "One cell of this glass, which learned potentials quenched from the melt and DFT then relaxed. One cell's values scatter about the glass's. The melts were cooled under a load, which was chosen to bring six trial glasses near their measured densities. So fast a quench leaves more disorder than a real glass has, and the composition may really crystallise or unmix. VASP then calculated the cells in r²SCAN+rVV10 at one k-point, without spin. A learned potential proposes how the ions follow a strain or a field, and directions in which it slides are pinned. That can leave one cell's modulus a fifth too high. The moduli are Voigt's averages, an upper bound. Neighbours are counted within 0.4 Å of the sum of their covalent radii but not across four-membered rings, and their means are over the atoms. The mean bond length averages each kind of bond's median. The formation energy is from the elements' crystals and molecules, with no correction. The electrons' responses are plain r²SCAN's. The spectrum is of independent electrons on a finer mesh, with the empty bands raised by HSE06's shift. Tauc's line is fitted where α is 100,000 to 400,000 per cm. The index is at 1550 nm, from that spectrum alone. The index leaves out the defects' absorption, below the Tauc gap or under 0.25 eV in r²SCAN. A nearly gapless cell's index can be a fifth from the others'.", "check_against_measurements": {"summary": "Against measurements on chalcogenide films and glasses, this method's mean error, and its root-mean-square error in a change, were: density 3% low and 4% (32 cases, and 1 with no value); Young's modulus 14% low and 20% (32 cases); index 7% high and 11% (18 cases); dielectric constant κ 4% high and 24% (8 cases, and 2 with no value); Tauc gap 22% low and 29% (27 cases). Over amorphous materials of all sorts, they were 1% high and 2% for 50 bond lengths, and 1% high and 13% for 53 coordination numbers. Between like materials the Tauc gap did no better than predicting no change. There were too few cases to judge dielectric constant κ. No formation energy or thermal conductivity was compared.", "properties": {"density": {"bar": "met", "least_change_taken_as_resolved": "10%"}, "Young's modulus": {"bar": "missed, with an error in a change of 20%, against a bar of 13% and 44% for predicting no change", "least_change_taken_as_resolved": "22%"}, "refractive index": {"bar": "missed, with an error in a change of 11%, against a bar of 3.5% and 22% for predicting no change", "least_change_taken_as_resolved": "13%"}, "mean bond length": {"bar": "missed, with an error in a change of 2.7% among films, against a bar of 2% and 22% for predicting no change", "least_change_taken_as_resolved": "4%"}, "mean coordination number": {"bar": "missed, with an error in a change of 13% (15% among films), against a bar of 10% and 69% for predicting no change", "least_change_taken_as_resolved": "17%"}}, "failed": {"Tauc gap, between like materials": "an error in a change of 29%, against a bar of 9% and 24% for predicting no change"}}, "atoms_in_the_cell": {"Ge": 19, "S": 13, "Se": 40, "Si": 28}, "density_g_per_cm3": 3.492, "youngs_modulus_gpa": 25.095, "mean_coordination": 2.9, "mean_bond_length_angstrom": 2.33, "formation_energy_ev_per_atom": -0.275, "static_dielectric_constant": 9.163, "refractive_index": 2.581, "tauc_gap_ev": 1.587, "bulk_modulus_gpa": 17.556, "shear_modulus_gpa": 9.944, "electronic_dielectric_constant": 6.349, "hse06_gap_between_levels_at_gamma_ev": 1.62, "failures": [], "structure_from_the_learned_potential": {"cubic_cell_side_angstrom": 13.941, "positions_angstrom": {"Ge": [[10.485, 13.462, 1.142], [6.418, 13.11, 0.414], [12.299, 2.684, 0.531], [11.527, 8.039, 5.681], [11.324, 8.485, 8.004], [6.047, 9.821, 13.634], [12.446, 5.79, 5.287], [8.841, 2.577, 1.428], [11.687, 8.299, 2.153], [0.446, 4.991, 6.943], [13.152, 9.627, 10.941], [8.23, 2.571, 3.883], [13.561, 7.105, 3.472], [2.452, 7.55, 9.269], [7.161, 4.86, 10.558], [5.141, 0.382, 3.549], [8.484, 0.526, 0.088], [0.485, 12.032, 3.673], [11.27, 9.71, 0.167]], "S": [[7.407, 7.325, 7.424], [2.576, 11.352, 11.415], [11.211, 1.109, 5.944], [2.742, 0.626, 12.138], [5.165, 5.776, 9.979], [10.879, 12.518, 11.848], [6.179, 11.173, 1.862], [0.2, 6.443, 9.071], [2.039, 6.532, 0.734], [10.11, 6.804, 1.531], [8.411, 9.063, 3.649], [8.286, 10.803, 7.175], [8.791, 9.66, 10.384]], "Se": [[5.495, 9.843, 5.478], [8.278, 6.433, 12.007], [13.109, 4.64, 1.604], [11.12, 12.09, 8.459], [7.994, 0.334, 10.101], [6.287, 6.576, 3.736], [4.66, 2.158, 9.439], [10.985, 11.586, 4.401], [3.547, 12.763, 7.981], [13.708, 8.868, 5.105], [2.803, 4.859, 3.906], [0.114, 13.29, 6.34], [13.434, 1.794, 12.601], [1.47, 9.58, 8.149], [2.074, 2.724, 1.298], [6.528, 3.167, 12.127], [13.904, 2.633, 4.461], [5.858, 11.89, 12.403], [4.649, 0.486, 1.169], [10.585, 4.423, 4.639], [2.52, 4.171, 12.11], [2.916, 12.243, 4.302], [3.08, 8.575, 3.557], [8.799, 10.093, 0.064], [2.498, 7.918, 11.784], [10.147, 2.955, 11.526], [6.649, 0.758, 6.914], [12.717, 6.449, 12.675], [5.721, 2.961, 4.167], [5.285, 9.306, 9.118], [5.172, 4.783, 0.817], [0.009, 13.404, 10.099], [8.034, 3.851, 8.586], [4.008, 6.492, 6.72], [10.485, 6.533, 9.071], [7.872, 13.896, 3.901], [0.931, 10.142, 0.425], [3.023, 1.683, 6.017], [0.538, 13.68, 1.789], [13.531, 2.907, 8.168]], "Si": [[10.245, 3.658, 13.699], [13.571, 8.538, 8.88], [11.801, 12.035, 13.724], [9.804, 10.22, 8.594], [5.485, 7.143, 8.382], [1.673, 2.247, 13.034], [1.956, 6.716, 2.847], [4.468, 0.87, 7.594], [8.293, 1.677, 11.903], [11.611, 2.42, 4.275], [6.735, 9.357, 7.335], [10.524, 9.357, 3.975], [4.726, 7.769, 4.94], [13.264, 1.574, 6.382], [10.998, 1.606, 2.145], [4.963, 4.84, 3.076], [11.57, 8.345, 12.159], [1.312, 9.768, 12.092], [9.409, 12.454, 2.956], [9.73, 7.75, 10.824], [2.939, 4.625, 0.353], [2.397, 13.425, 6.133], [8.231, 10.6, 2.201], [1.315, 12.971, 11.961], [6.859, 1.888, 8.878], [11.391, 5.579, 0.391], [0.181, 12.303, 0.021], [12.317, 11.835, 10.407]]}}, "structure_relaxed_by_dft": {"cubic_cell_side_angstrom": 13.976, "positions_angstrom": {"Ge": [[10.5, 13.473, 1.161], [6.5, 13.208, 0.384], [12.294, 2.675, 0.59], [11.461, 8.034, 5.683], [11.345, 8.524, 8.02], [6.117, 9.994, 13.462], [12.384, 5.783, 5.267], [8.928, 2.592, 1.406], [11.738, 8.339, 2.154], [0.408, 4.996, 6.899], [13.206, 9.661, 10.91], [8.264, 2.566, 3.844], [13.562, 7.091, 3.461], [2.452, 7.561, 9.289], [7.202, 4.895, 10.56], [5.226, 0.468, 3.559], [8.575, 0.566, 0.05], [0.453, 12.023, 3.741], [11.418, 9.758, 0.168]], "S": [[7.369, 7.301, 7.434], [2.598, 11.332, 11.551], [11.209, 1.149, 6.081], [2.756, 0.58, 12.232], [5.172, 5.798, 10.031], [10.927, 12.555, 11.886], [6.179, 11.199, 1.718], [0.21, 6.472, 9.073], [2.098, 6.539, 0.745], [10.141, 6.874, 1.426], [8.405, 9.051, 3.564], [8.326, 10.778, 7.171], [8.805, 9.675, 10.418]], "Se": [[5.53, 9.862, 5.479], [8.352, 6.43, 12.044], [13.109, 4.67, 1.579], [11.118, 12.136, 8.516], [8.084, 0.393, 10.073], [6.234, 6.644, 3.721], [4.692, 2.161, 9.483], [10.936, 11.593, 4.371], [3.519, 12.824, 8.05], [13.729, 8.799, 5.174], [2.788, 4.878, 3.931], [0.074, 13.331, 6.349], [13.478, 1.714, 12.729], [1.526, 9.574, 8.133], [2.066, 2.713, 1.382], [6.589, 3.182, 12.148], [13.866, 2.67, 4.509], [5.954, 12.105, 12.33], [4.79, 0.626, 1.156], [10.508, 4.399, 4.581], [2.532, 4.096, 12.208], [2.868, 12.195, 4.403], [2.996, 8.615, 3.638], [8.895, 10.136, 13.973], [2.473, 7.911, 11.786], [10.217, 3.005, 11.501], [6.638, 0.759, 6.93], [12.823, 6.533, 12.708], [5.768, 3.051, 4.292], [5.311, 9.342, 9.132], [5.189, 4.698, 0.862], [0.046, 13.403, 10.145], [8.04, 3.895, 8.554], [3.96, 6.534, 6.747], [10.522, 6.556, 9.129], [7.89, 13.857, 3.964], [0.78, 10.112, 0.42], [3.027, 1.664, 6.016], [0.636, 13.67, 1.831], [13.632, 2.924, 8.218]], "Si": [[10.338, 3.689, 13.69], [13.62, 8.556, 8.853], [11.851, 12.089, 13.761], [9.818, 10.245, 8.636], [5.448, 7.157, 8.415], [1.679, 2.184, 13.158], [1.945, 6.73, 2.857], [4.461, 0.88, 7.632], [8.381, 1.725, 11.887], [11.572, 2.383, 4.356], [6.757, 9.345, 7.347], [10.494, 9.358, 3.952], [4.689, 7.805, 4.963], [13.278, 1.594, 6.447], [11.04, 1.548, 2.223], [4.958, 4.852, 3.117], [11.637, 8.395, 12.185], [1.286, 9.756, 12.135], [9.358, 12.437, 2.927], [9.78, 7.789, 10.877], [2.943, 4.597, 0.414], [2.374, 13.45, 6.18], [8.229, 10.594, 2.107], [1.33, 12.969, 12.031], [6.89, 1.923, 8.874], [11.434, 5.646, 0.317], [0.176, 12.346, 0.05], [12.356, 11.866, 10.439]]}}, "run_times": ["melt and quench on a learned NEP in LAMMPS, and an anneal on PET-MAD-S 1.6, 6 runs (100 atoms): 851 to 1,041 s each on 4 vCPUs (AMD EPYC).", "r²SCAN+rVV10 relaxation in VASP, 6 runs (100 atoms): 464 to 1,828 s each on 16 vCPUs (AMD EPYC, Intel Xeon).", "r²SCAN response to a field in VASP, 4 runs (100 atoms): 986 to 1,405 s each on 16 vCPUs (Intel Xeon).", "r²SCAN+rVV10 force constants in VASP, 4 runs (100 atoms): 394 to 1,050 s each on 16 vCPUs (AMD EPYC, Intel Xeon).", "r²SCAN+rVV10 elastic constants in VASP, 6 runs (100 atoms): 596 to 1,235 s each on 16 vCPUs (AMD EPYC, Intel Xeon).", "HSE06 levels in VASP, 4 runs (100 atoms): 126 to 369 s each on 16 vCPUs (AMD EPYC, Intel Xeon).", "r²SCAN optical spectrum in VASP, 4 runs (100 atoms): 338 to 401 s each on 16 vCPUs (Intel Xeon)."]}